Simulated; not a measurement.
{"formula": "Ca2Cu2US5", "space_group": "C2/m", "property": "magnetic ground state among collinear orders", "method": {"name": "r²SCAN", "program": "dft", "known_error": "On compounds of Ce, Yb and the actinides in our tests, it told rightly whether a magnet has a net moment or is an antiferromagnet in 29 of 41, and gave moments to 30 of 43 that have no magnetic order. Its competing phases and elements may have used any of our builds. Put on one zero, their energies agreed within 0.13 meV per atom in nine of ten, but about one magnetic run in fifty ended in another state."}, "notes": ["The moments are spins alone, and a site's is that within a sphere whose radius is about 0.4 of its atom's shortest bond.", "A label such as S2 counts that element's sites, in the structure's order.", "The values with spin–orbit coupling rest on a further run, with no atom moved and the spins started along c. All the others leave it out. A small change in an actinide's spin doesn't show that the coupling matters little.", "A partly filled 5f shell has several states in r²SCAN, and a calculation can end in one that is up to 0.1 eV per atom above the lowest, with another gap and another ranking of the magnetic orders.", "The moments on uranium are the spins alone, without the orbital moment, which opposes the spin and is usually as large or larger. The real moments on uranium, and their order, may be quite different, or they may vanish.", "r²SCAN puts the filled 5f levels of uranium too high and the empty ones too low, so the real gap may be much wider than r²SCAN's.", "The ground state's two gaps alone don't show whether spin–orbit coupling has inverted the bands.", "With spin–orbit coupling a gap in r²SCAN is usually too narrow, unless the bands are inverted, so it needn't be nearer the real one than the gap without."], "caution": "Some of these results are doubtful; see the notes after them.", "values": {"magnetic_order": "ferromagnetic", "kind_of_order_is_decided_in_this_method": false, "net_moment_μB_per_formula_unit": 2.0, "magnetisation_T": 0.11, "site_moments_μB": {"U": 1.93, "S2": -0.04, "S3": -0.03}, "with_spin_orbit": {"sizes_of_spin_moments_μB": {"U": 1.8}, "net_spin_moment_μB_per_formula_unit": 1.9}, "without_it_on_the_same_k_points": {"sizes_of_spin_moments_μB": {"U": 1.93}, "net_spin_moment_μB_per_formula_unit": 2.0}}, "structure": {"cell": {"a": 12.501, "b": 3.86, "c": 9.376, "beta": 114.19}, "sites": [["Ca", "4i", 0.16, 0, 0.6933], ["Cu", "4i", 0.4333, 0, 0.6972], ["U", "2a", 0, 0, 0], ["S", "2d", 0, 0.5, 0.5], ["S", "4i", 0.1668, 0, 0.2956], ["S", "4i", 0.3857, 0, 0.0898]], "relaxed_in": "r²SCAN", "starting_structure": "a calculated one, made by putting other elements into a structure from the Materials Project or the Crystallography Open Database and relaxing it with the learned potential PET-OMat"}, "ground_state": {"method": "r²SCAN", "program": "dft", "energy_above_hull_meV_per_atom": 26}, "notes_on_the_results": {"notes": ["By their coarse meshes of k-points, the list's energies can be several meV off.", "The magnetic order is undecided, since the lowest states are too close to rank with confidence. One of them has opposed spins and no net moment, and the values are for another.", "This is the lowest state found from seven collinear starts. The list's distances and energies, per U, are from rougher runs with fewer k-points, on the structure relaxed from parallel spins. With the full k-points, and relaxed only where that promised a gain, the best other state (spins opposed in none of the pairs at 3.86 Å, none at 6.54 Å and all at 9.09 Å) lies within 0.1 meV per U of it. The gap depends on the order: in r²SCAN and on the same k-points, another state, with opposed spins and no net moment, has a gap that is 0.09 eV wider. In the rougher runs, an opposed order at −0.2 meV per U has a gap in r²SCAN that is 0.54 eV wider than parallel spins'. The list leaves out further states, from +0.4 up."]}}